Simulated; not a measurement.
{"formula": "ScNi5Zn7", "space_group": "Imm2", "property": "plasma frequency and Fermi velocity", "method": {"name": "r²SCAN", "program": "The DFT code and BoltzTraP2 26.3.1", "known_error": "In our tests on 28 metals, its plasma frequencies missed the measured ones by 13% in the median and were mostly too high, most of all in the magnets Fe and FeSn, at 1.7 and 2.6 times the measured."}, "notes": ["BoltzTraP2 interpolated the bands from 4508 irreducible k-points. The sums over the Fermi surface are at 300 K, without spin–orbit coupling. The plasma frequency is Drude's, unscreened. All electrons are taken to have one mean free path λ, which isn't calculated. Correlations that make electrons heavier are left out."], "values": {"plasma_frequency_eV": 4.49, "rms_fermi_velocity_1e5_m_per_s": 4.77, "resistivity_times_mean_free_path_1e-16_ohm_m2": 12.6, "lowest_plasma_frequency_eV": 3.23, "highest_plasma_frequency_eV": 5.81, "resistivity_times_mean_free_path_along_best_axis_1e-16_ohm_m2": 8.23, "resistivity_times_mean_free_path_along_worst_axis_1e-16_ohm_m2": 22.2}, "structure": {"cell": {"a": 4.93, "b": 8.333, "c": 8.279}, "sites": [["Sc", "2a", 0, 0, 0], ["Ni", "2b", 0, 0.5, 0.3077], ["Ni", "8e", 0.2476, 0.2476, 0.7836], ["Zn", "2a", 0, 0, 0.3516], ["Zn", "2a", 0, 0, 0.6751], ["Zn", "2b", 0, 0.5, 0.7557], ["Zn", "4d", 0, 0.291, 0.5295], ["Zn", "4d", 0, 0.342, 0.0397]], "relaxed_in": "r²SCAN", "starting_structure": "a calculated one from the Alexandria database"}, "ground_state": {"method": "r²SCAN", "program": "dft", "energy_above_hull_meV_per_atom": 23, "magnetic_order": "none"}, "notes_on_the_results": {"notes": ["The plasma frequency is 5.81 eV along c, 4.04 along b and 3.23 along a, with a root mean square of 4.49. On their own k-mesh, these sums have 0.44 states per eV and atom at the Fermi level.", "The resistivity times λ is 8.23 × 10⁻¹⁶ Ω m² along c, 13.8 along b and 22.2 along a, with a harmonic mean of 12.6."]}, "run_times": {"this_property": ["r²SCAN single point with band energies, 13 runs (13 atoms, 256 k-points): from 16 s (bands at 89 k-points) to 89 s (bands at 1,127 k-points) on 16 vCPUs (AMD EPYC), summing to 12 min.", "BoltzTraP2, band interpolation and Boltzmann transport, 4 runs (13 atoms): from 6 s (7 bands, 89 irreducible k-points) to 15 s (8 bands, 1,408 irreducible k-points) on 4 vCPUs (Intel Xeon), summing to 37 s.", "BoltzTraP2, band interpolation and Boltzmann transport (13 atoms, 8 bands, 4,508 irreducible k-points): 83 s on 32 vCPUs (AMD EPYC).", "Together these used 3.9 vCPU-hours."]}}